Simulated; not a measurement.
{"layers_of": "CO", "formula": "CO", "series": "Only the coverage changes.", "face": "Co(0001)", "about": "Part of a network of reactions for the thermal atomic layer deposition of Co on itself. The slab was cut from the crystal at rev-vdW-DF2's lattice (a = 2.478, c = 4.003 Å), and is 6.0 Å thick, with its lowest 50% of atoms held. It's a magnet in rev-vdW-DF2, with up to 1.7 μB on an atom, and the learned potentials that proposed its structures take no spin. In rev-vdW-DF2's tests of this slab with Cl, CO and an adatom, a finer k-mesh than the energies' moved an energy of adsorption by up to 0.02 eV (1.2%), a wider cell (where the site was the same) by 0.01 eV (0.7%), and more held layers by 0.02 eV (0.9%), where the percentages are of those energies' mean size. r²SCAN+rVV10 makes the clean slab a stronger magnet than rev-vdW-DF2 does (1.80 μB an atom against 1.67), and can stand apart on it: counted from CH₄ and H₂, it puts a C atom 0.67 eV higher, against at most 0.13 on the pure metals without spin.", "method": "Plane-wave PAW DFT in our DFT code. rev-vdW-DF2 made the structures and vibrations, from starts that learned potentials proposed, and r²SCAN+rVV10, optB88-vdW and RPBE are single points on those structures. optB88-vdW is close kin to rev-vdW-DF2, so their agreement shows little. RPBE has no dispersion, so it binds large fragments too weakly, to the slab and to each other. A star marks what is adsorbed. Energies are electronic, with no zero-point energy unless they say so. PET-MAD ran with D3 dispersion. The slab is Co64, with its lowest 32 atoms held, in a cell of 0.85 nm² by 22.5 Å, with a dipole correction. Its k-mesh is 2×2 shifted for structures and 3×3 shifted for energies, which are extrapolated from a Gaussian smearing of 0.2 eV. Each energy had a search for lower electronic states. rev-vdW-DF2's also tested for a magnet, and the other methods have spin only where it found one. Each layer is the lowest that was found with every copy whole and touching the slab, and with no atom of the slab over about 1.8 Å from its site. It has to repeat with the cell, so an order that doesn't fit is missed. Copies may not come within bonding distance, of about 1.25 single bonds, except by metal, Si or B atoms, or as bare P. Nothing here tests a layer against breaking up, or against a compound of the film.", "known_errors": ["Against 9 binding energies of H, O and small molecules on Ru, Rh and Ir, derived from measurements, the mean absolute error was 0.33 eV (29% of the mean size) in rev-vdW-DF2, 0.49 (43%) in r²SCAN+rVV10, 0.33 (29%) in optB88-vdW and 0.29 (25%) in RPBE. In rev-vdW-DF2, all of them were too strong. RPBE's error is mostly that of NH₃ and two alkanes, which it binds too weakly or not at all. In rev-vdW-DF2, 7 differences between them of over 0.2 eV (0.61 on average) were 25% off, and 100% had the right sign. So rev-vdW-DF2 missed our pass mark (0.2 eV and 25%, with differences under 50% off and 85% right in sign). Trends between faces are barely tested. No measured case had a halogen, a precursor or a large ligand, or was on Mo or a compound.", "Against the 7 densest layers seen in vacuum on Ru and Rh, the mean absolute error was 0.10 of a layer (17% of the mean size) in rev-vdW-DF2, 0.14 (23%) in r²SCAN+rVV10, 0.10 (17%) in optB88-vdW and 0.08 (14%) in RPBE. Ours end where one more molecule binds by under 30 kT, partly at assumed temperatures, and Cl's and Br's were 56% and 31% too dense in rev-vdW-DF2, though slow sticking may limit the measured ones. Against 2 measured falls of binding with coverage on Ru, the mean absolute error was 0.18 eV (41% of the mean size) in rev-vdW-DF2, 0.15 (34%) in r²SCAN+rVV10, 0.18 (40%) in optB88-vdW and 0.07 (16%) in RPBE. So rev-vdW-DF2 met our pass mark (20% in the layers, and 0.2 eV and 50% in the falls). No measured case was of a large ligand, or on Mo or a compound.", "For 42 random fragments and faces, a search twice as long from another seed differed by 0.010 eV a copy on average over 216 counts (4% of their mean change with coverage), and 0.24 at worst, where no atom of the slab had moved by over 0.8 Å. Where one had, it was 0.037 eV a copy on average over 69 counts (11% of their mean change with coverage), and 0.23 at worst.", "In 54 random cases with no spin in the narrower cells, VASP's r²SCAN+rVV10 gave the changes in a copy's mean energy with coverage within 0.011 eV of this program's on average (2.4% of their mean size), and 0.05 eV at worst."], "search": "At each count the learned potential PET-MAD began 64 to 96 relaxations, of ordered and random arrangements and of changes to the lowest. Another learned potential also ranked the lowest, with short anneals. DFT relaxed up to 5 of each count, and a lower one may exist.", "reaction": "CO(g) → CO*", "how_to_read": "A further copy's energy is the mean for those added since the row before. Structures have z from the clean slab's highest atom. Only the last listed copy vibrates, with everything else still, and it needn't be a typical one.", "clean_face_in_rev-vdW-DF2": {"sides_Å": [[9.91, 0.0], [-4.96, 8.58]], "repeats_of_its_smallest_cell": 16, "work_function_eV": 5.21, "highest_atoms_Å": "Co 0.00 1.43 -1.94; Co -1.24 3.57 -1.94; Co -2.48 5.72 -1.94; Co -3.72 7.87 -1.94; Co 2.48 1.43 -1.94; Co 1.24 3.57 -1.94; Co 0.00 5.72 -1.94; Co -1.24 7.87 -1.94; Co 4.96 1.43 -1.94; Co 3.72 3.57 -1.94; Co 2.48 5.72 -1.94; Co 1.24 7.87 -1.94; Co 7.44 1.43 -1.94; Co 6.20 3.58 -1.94; Co 4.96 5.72 -1.94; Co 3.72 7.87 -1.94; Co 1.24 0.71 0.00; Co 0.00 2.86 0.00; Co -1.24 5.01 0.00; Co -2.48 7.15 0.00; Co 3.72 0.72 0.00; Co 2.47 2.86 0.00; Co 1.24 5.01 0.00; Co 0.00 7.15 0.00; Co 6.19 0.71 0.00; Co 4.95 2.86 0.00; Co 3.72 5.01 0.00; Co 2.48 7.15 0.00; Co 8.67 0.71 0.00; Co 7.43 2.86 0.00; Co 6.19 5.01 0.00; Co 4.95 7.15 0.00"}, "layers": [{"copies": 1, "per_nm²": 1.2, "each_further_copy_eV": {"rev-vdW-DF2": -1.79, "r²SCAN+rVV10": -1.69, "optB88-vdW": -1.71, "RPBE": -1.23, "range": "0.56 eV, 35% of their mean size (0.10 eV without RPBE)", "signs": "agree"}, "in_rev-vdW-DF2": {"copies_by_their_bonds": {"C to 3 Co": 1}, "bonds_to_the_slab_Å": {"C–Co": "1.97"}, "mean_bader_charge_e": -0.48, "work_function_eV": 5.57, "moment_of_the_cell_μB": {"clean": 106.89, "with_it": 105.7}, "largest_move_of_a_slab_atom_Å": 0.06, "the_last_copy's_wavenumbers_cm-1": "134 135 192 194 331 1730", "structure_Å": "C 2.48 5.72 1.39; O 2.48 5.72 2.58"}}, {"copies": 4, "per_nm²": 4.7, "each_further_copy_eV": {"rev-vdW-DF2": -1.84, "r²SCAN+rVV10": -1.82, "optB88-vdW": -1.76, "RPBE": -1.22, "range": "0.62 eV, 37% of their mean size (0.08 eV without RPBE)", "signs": "agree"}, "mean_of_all_copies_eV": {"rev-vdW-DF2": -1.83, "r²SCAN+rVV10": -1.78, "optB88-vdW": -1.75, "RPBE": -1.22}, "in_rev-vdW-DF2": {"copies_by_their_bonds": {"C to 3 Co": 4}, "bonds_to_the_slab_Å": {"C–Co": "1.93 to 2.10"}, "to_the_nearest_other_copy_Å": "2.80", "mean_bader_charge_e": -0.4, "work_function_eV": 6.35, "moment_of_the_cell_μB": {"clean": 106.89, "with_it": 102.29}, "largest_move_of_a_slab_atom_Å": 0.14, "the_last_copy's_wavenumbers_cm-1": "118 184 292 310 369 1767", "structure_Å": "C 3.67 2.12 1.48; O 3.93 2.27 2.62; C 1.30 3.61 1.45; O 1.04 3.46 2.59; C 1.20 6.42 1.48; O 1.46 6.56 2.62; C 3.78 -0.68 1.45; O 3.52 -0.83 2.59"}}, {"copies": 6, "per_nm²": 7.1, "each_further_copy_eV": {"rev-vdW-DF2": -1.81, "r²SCAN+rVV10": -1.64, "optB88-vdW": -1.74, "RPBE": -1.17, "range": "0.64 eV, 40% of their mean size (0.17 eV without RPBE)", "signs": "agree"}, "mean_of_all_copies_eV": {"rev-vdW-DF2": -1.82, "r²SCAN+rVV10": -1.74, "optB88-vdW": -1.75, "RPBE": -1.2}, "in_rev-vdW-DF2": {"copies_by_their_bonds": {"C to 3 Co": 6}, "bonds_to_the_slab_Å": {"C–Co": "1.87 to 2.12"}, "to_the_nearest_other_copy_Å": "2.76", "mean_bader_charge_e": -0.39, "work_function_eV": 6.74, "moment_of_the_cell_μB": {"clean": 106.89, "with_it": 99.96}, "largest_move_of_a_slab_atom_Å": 0.14, "the_last_copy's_wavenumbers_cm-1": "113 182 312 321 375 1798", "structure_Å": "C -0.04 1.50 1.40; O -0.01 1.23 2.55; C 6.10 3.61 1.41; O 6.36 3.71 2.56; C 2.40 5.73 1.40; O 2.65 5.83 2.55; C 3.78 2.11 1.47; O 3.51 2.27 2.61; C -1.31 7.94 1.41; O -1.27 7.66 2.56; C 0.07 4.25 1.47; O -0.18 4.39 2.62"}}, {"copies": 8, "per_nm²": 9.4, "each_further_copy_eV": {"rev-vdW-DF2": -1.84, "r²SCAN+rVV10": -1.78, "optB88-vdW": -1.77, "RPBE": -1.1, "range": "0.74 eV, 46% of their mean size (0.07 eV without RPBE)", "signs": "agree"}, "mean_of_all_copies_eV": {"rev-vdW-DF2": -1.83, "r²SCAN+rVV10": -1.75, "optB88-vdW": -1.75, "RPBE": -1.18}, "in_rev-vdW-DF2": {"copies_by_their_bonds": {"C to 3 Co": 8}, "bonds_to_the_slab_Å": {"C–Co": "1.92 to 2.11"}, "to_the_nearest_other_copy_Å": "2.79", "mean_bader_charge_e": -0.37, "work_function_eV": 7.07, "moment_of_the_cell_μB": {"clean": 106.89, "with_it": 97.71}, "largest_move_of_a_slab_atom_Å": 0.1, "the_last_copy's_wavenumbers_cm-1": "123 188 312 317 372 1782", "structure_Å": "C -1.30 7.90 1.41; O -1.02 7.75 2.55; C 2.55 8.55 1.45; O 2.29 8.70 2.58; C 2.42 5.76 1.41; O 2.69 5.60 2.55; C 6.26 6.40 1.45; O 6.00 6.55 2.58; C 6.13 3.61 1.41; O 6.41 3.45 2.55; C 0.07 4.26 1.44; O -0.19 4.40 2.58; C 3.78 2.11 1.44; O 3.52 2.26 2.58; C -0.06 1.47 1.41; O 0.21 1.31 2.55"}}, {"copies": 9, "per_nm²": 10.6, "each_further_copy_eV": {"rev-vdW-DF2": -0.76, "r²SCAN+rVV10": -0.71, "optB88-vdW": -0.73, "RPBE": 0.12, "range": "0.88 eV, 152% of their mean size (0.05 eV without RPBE)", "signs": "differ, but only by RPBE's"}, "mean_of_all_copies_eV": {"rev-vdW-DF2": -1.71, "r²SCAN+rVV10": -1.63, "optB88-vdW": -1.64, "RPBE": -1.03}, "in_rev-vdW-DF2": {"copies_by_their_bonds": {"C to 3 Co": 8, "C to 1 Co": 1}, "bonds_to_the_slab_Å": {"C–Co": "1.76 to 2.36"}, "to_the_nearest_other_copy_Å": "2.61 to 2.83", "mean_bader_charge_e": -0.33, "work_function_eV": 7.05, "moment_of_the_cell_μB": {"clean": 106.89, "with_it": 96.43}, "largest_move_of_a_slab_atom_Å": 0.13, "the_last_copy_is_bonded": "C to 3 Co", "the_last_copy's_wavenumbers_cm-1": "146 168 280 302 365 1795", "structure_Å": "C -2.43 5.61 1.41; O -2.44 5.90 2.55; C 2.93 1.58 1.48; O 2.82 1.86 2.61; C 7.20 1.40 1.44; O 7.23 1.71 2.57; C 0.01 8.52 1.41; O 0.02 8.21 2.55; C -0.01 4.44 1.47; O -0.01 4.36 2.64; C 0.03 1.58 1.40; O 0.09 1.53 2.58; C 4.94 7.29 1.78; O 4.94 7.30 2.93; C 2.44 5.58 1.41; O 2.44 5.87 2.56; C 4.98 4.30 1.43; O 4.98 4.04 2.58"}}, {"copies": 10, "per_nm²": 11.8, "each_further_copy_eV": {"rev-vdW-DF2": -1.09, "r²SCAN+rVV10": -0.96, "optB88-vdW": -1.05, "RPBE": -0.08, "range": "1.01 eV, 127% of their mean size (0.13 eV without RPBE)", "signs": "agree"}, "mean_of_all_copies_eV": {"rev-vdW-DF2": -1.65, "r²SCAN+rVV10": -1.57, "optB88-vdW": -1.58, "RPBE": -0.94}, "in_rev-vdW-DF2": {"copies_by_their_bonds": {"C to 3 Co": 8, "C to 1 Co": 2}, "bonds_to_the_slab_Å": {"C–Co": "1.76 to 2.27"}, "to_the_nearest_other_copy_Å": "2.68 to 2.94", "mean_bader_charge_e": -0.3, "work_function_eV": 7.13, "moment_of_the_cell_μB": {"clean": 106.89, "with_it": 94.5}, "largest_move_of_a_slab_atom_Å": 0.1, "the_last_copy_is_bonded": "C to 3 Co", "the_last_copy's_wavenumbers_cm-1": "155 214 300 323 367 1817", "structure_Å": "C 0.00 1.12 1.44; O 0.00 1.30 2.61; C -2.47 5.79 1.43; O -2.47 5.77 2.61; C 4.95 4.59 1.47; O 4.96 4.42 2.63; C 2.46 8.47 1.46; O 2.48 8.50 2.64; C 2.48 5.79 1.43; O 2.48 5.77 2.61; C 0.00 9.69 1.45; O 0.00 9.87 2.61; C 2.48 2.84 1.74; O 2.49 2.84 2.89; C 0.00 4.58 1.47; O 0.00 4.41 2.63; C 7.43 2.84 1.74; O 7.43 2.85 2.89; C -2.49 8.47 1.46; O -2.48 8.50 2.64"}}, {"copies": 12, "per_nm²": 14.1, "each_further_copy_eV": {"rev-vdW-DF2": -0.83, "r²SCAN+rVV10": -0.69, "optB88-vdW": -0.78, "RPBE": 0.23, "range": "1.06 eV, 168% of their mean size (0.14 eV without RPBE)", "signs": "differ, but only by RPBE's"}, "mean_of_all_copies_eV": {"rev-vdW-DF2": -1.51, "r²SCAN+rVV10": -1.42, "optB88-vdW": -1.45, "RPBE": -0.74}, "in_rev-vdW-DF2": {"copies_by_their_bonds": {"C to 3 Co": 8, "C to 1 Co": 4}, "bonds_to_the_slab_Å": {"C–Co": "1.77 to 1.99"}, "to_the_nearest_other_copy_Å": "2.84 to 2.87", "mean_bader_charge_e": -0.27, "work_function_eV": 7.18, "moment_of_the_cell_μB": {"clean": 106.89, "with_it": 90.85}, "largest_move_of_a_slab_atom_Å": 0.05, "the_last_copy_is_bonded": "C to 3 Co", "the_last_copy's_wavenumbers_cm-1": "213 216 308 311 348 1798", "structure_Å": "C -3.73 6.44 1.43; O -3.72 6.43 2.61; C 1.23 6.44 1.43; O 1.24 6.43 2.61; C -1.23 7.86 1.40; O -1.24 7.86 2.58; C 3.73 7.86 1.40; O 3.72 7.86 2.58; C 3.71 2.15 1.43; O 3.72 2.14 2.61; C 8.66 2.15 1.43; O 8.68 2.14 2.61; C 6.20 0.71 1.73; O 6.20 0.70 2.88; C 1.24 0.71 1.73; O 1.24 0.71 2.88; C 3.72 5.00 1.73; O 3.72 5.00 2.88; C -1.24 5.00 1.73; O -1.24 5.00 2.88; C 6.20 3.57 1.40; O 6.19 3.57 2.58; C 1.25 3.57 1.40; O 1.24 3.57 2.58"}}, {"copies": 13, "per_nm²": 15.3, "each_further_copy_eV": {"rev-vdW-DF2": 0.49, "r²SCAN+rVV10": 1.08, "optB88-vdW": 0.83, "RPBE": 1.9, "range": "1.41 eV, 131% of their mean size (0.59 eV without RPBE)", "signs": "agree"}, "mean_of_all_copies_eV": {"rev-vdW-DF2": -1.36, "r²SCAN+rVV10": -1.23, "optB88-vdW": -1.27, "RPBE": -0.54}, "in_rev-vdW-DF2": {"copies_by_their_bonds": {"C to 3 Co": 12, "C to 1 Co": 1}, "bonds_to_the_slab_Å": {"C–Co": "1.77 to 2.04"}, "to_the_nearest_other_copy_Å": "2.58 to 2.70", "mean_bader_charge_e": -0.28, "work_function_eV": 7.58, "moment_of_the_cell_μB": {"clean": 106.89, "with_it": 88.16}, "largest_move_of_a_slab_atom_Å": 0.13, "the_last_copy_is_bonded": "C to 3 Co", "the_last_copy's_wavenumbers_cm-1": "239 277 340 354 391 1833", "structure_Å": "C 3.84 7.80 1.42; O 3.84 7.80 2.60; C 7.44 1.57 1.43; O 7.44 1.56 2.60; C 2.49 0.16 1.43; O 2.49 0.17 2.60; C 0.14 4.21 1.43; O 0.16 4.20 2.60; C 2.48 2.86 1.78; O 2.48 2.86 2.92; C 6.08 6.51 1.45; O 6.09 6.50 2.62; C 7.44 4.14 1.45; O 7.44 4.15 2.62; C 1.12 7.80 1.43; O 1.12 7.80 2.60; C 4.83 1.51 1.40; O 4.81 1.52 2.57; C 2.48 5.57 1.40; O 2.48 5.54 2.57; C 4.82 4.21 1.43; O 4.81 4.21 2.60; C -1.11 6.51 1.45; O -1.12 6.50 2.62; C 0.14 1.50 1.40; O 0.16 1.51 2.57"}}, {"copies": 14, "per_nm²": 16.5, "mean_of_all_copies_eV": {"rev-vdW-DF2": -1.09, "r²SCAN+rVV10": -0.99, "optB88-vdW": -1.01, "RPBE": -0.28}, "in_rev-vdW-DF2": {"copies_by_their_bonds": {"C to 3 Co": 12, "C to 1 Co": 1, "C to 2 Co": 1}, "bonds_to_the_slab_Å": {"C–Co": "1.79 to 2.33"}, "to_the_nearest_other_copy_Å": "2.32 to 2.65", "mean_bader_charge_e": -0.27, "work_function_eV": 7.38, "moment_of_the_cell_μB": {"clean": 106.89, "with_it": 88.7}, "largest_move_of_a_slab_atom_Å": 0.97, "the_last_copy_is_bonded": "C to 2 Co", "the_last_copy's_wavenumbers_cm-1": "192 226 317 390 483 1979", "structure_Å": "C -3.41 6.44 1.39; O -3.39 6.49 2.56; C 1.11 3.80 1.35; O 1.13 3.88 2.52; C 1.05 6.40 1.39; O 1.05 6.40 2.56; C -1.19 7.71 1.37; O -1.18 7.69 2.54; C -0.73 2.15 1.59; O -0.40 2.06 2.72; C 5.94 4.02 1.58; O 5.70 4.27 2.71; C 7.23 2.52 2.85; O 7.20 2.46 3.98; C 5.05 1.40 1.42; O 5.02 1.36 2.60; C 3.72 6.19 1.43; O 3.72 6.20 2.60; C 7.36 0.08 1.44; O 7.35 0.01 2.62; C 3.56 3.60 1.40; O 3.49 3.58 2.57; C -4.85 8.45 1.42; O -4.84 8.39 2.59; C 2.28 1.32 1.41; O 2.27 1.31 2.58; C -1.36 4.79 1.77; O -1.28 4.92 2.91"}}], "denser_layers": "The search stopped once further copies bound over 3.5 eV more weakly than a lone one on PET-MAD. Beyond 12 in the cell further copies are unbound against CO(g) in every method, so those rows are forced packings. A real layer may saturate well before that, or take up more by rebuilding the face further.", "whether_the_methods_agree_on_further_copies": {"margin_eV": 0.05, "on_each_member's_sign": {"agree": 6, "disagree": 2}, "on_each_pair's_order": {"agree": 21, "disagree": 3, "too_close_to_tell": 4}}, "doubts": ["Some of these results are doubtful; see the notes after them."], "notes_on_the_results": {"doubts": ["The layer of 4 changes the cell's moment by -4.6 μB in rev-vdW-DF2, but by -2.4 in r²SCAN+rVV10, so their magnetic states may differ.", "The layer of 6 changes the cell's moment by -6.9 μB in rev-vdW-DF2, but by -4.5 in r²SCAN+rVV10, so their magnetic states may differ.", "The layer of 8 changes the cell's moment by -9.2 μB in rev-vdW-DF2, but by -6.4 in r²SCAN+rVV10, so their magnetic states may differ.", "The layer of 9 changes the cell's moment by -10.5 μB in rev-vdW-DF2, but by -5.8 in r²SCAN+rVV10, so their magnetic states may differ.", "The layer of 10 changes the cell's moment by -12.4 μB in rev-vdW-DF2, but by -6.4 in r²SCAN+rVV10, so their magnetic states may differ.", "The layer of 12 changes the cell's moment by -16.0 μB in rev-vdW-DF2, but by -7.9 in r²SCAN+rVV10, so their magnetic states may differ.", "The layer of 13 changes the cell's moment by -18.7 μB in rev-vdW-DF2, but by -9.5 in r²SCAN+rVV10, so their magnetic states may differ.", "The layer of 14 changes the cell's moment by -18.2 μB in rev-vdW-DF2, but by -9.7 in r²SCAN+rVV10, so their magnetic states may differ.", "With 14 in the cell, atoms of the slab move by up to 1.0 Å, which the listed structures don't show. So those energies include a lifting of atoms or a rebuilding of the face, which wasn't searched for itself. They can lie several eV a cell above the lowest, so no further copy's energy is listed between such a row and the next."]}, "run_times": ["a search for a fragment's layers with the learned potential PET-MAD (92 atoms): 2,999 s on 16 vCPUs (Intel Xeon).", "anneals by molecular dynamics, and relaxations with a learned potential, and not DFT, 9 runs (66 to 92 atoms): 32 to 109 s each on one shared H100.", "relaxations with a learned potential, and not DFT, 9 runs (66 to 92 atoms): 2 to 5 s each on one shared H100.", "rev-vdW-DF2 relaxation of a slab in our DFT code, 38 runs (64 to 92 atoms): 82 to 665 s each on 16 vCPUs (AMD EPYC, Intel Xeon).", "rev-vdW-DF2 single point on a slab in our DFT code, with a search for lower electronic states, 11 runs (64 to 92 atoms): 138 to 538 s each on 16 vCPUs (AMD EPYC, Intel Xeon).", "r²SCAN+rVV10 single point on a slab in our DFT code, with a search for lower electronic states, 10 runs (64 to 92 atoms): 241 to 846 s each on 16 vCPUs (AMD EPYC, Intel Xeon).", "optB88-vdW single point on a slab in our DFT code, with a search for lower electronic states, 10 runs (64 to 92 atoms): 153 to 721 s each on 16 vCPUs (AMD EPYC, Intel Xeon).", "RPBE single point on a slab in our DFT code, with a search for lower electronic states, 10 runs (64 to 92 atoms): 124 to 576 s each on 16 vCPUs (AMD EPYC, Intel Xeon).", "rev-vdW-DF2 force constants of an adsorbate by finite differences in our DFT code, 9 runs (66 to 92 atoms): 249 to 1,138 s each on 16 vCPUs (AMD EPYC, Intel Xeon)."]}